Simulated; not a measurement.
{"formula": "La2Sb2O7", "space_group": "P1", "property": "band gap", "method": {"name": "HSE06, without phonons or spin–orbit coupling, but for the values that name the coupling", "program": "dft", "known_error": "In our tests on 31 oxides and halides of Zn, Cd, Ga, In, Ge, Sn or Sb, HSE06's gap was nearly always narrower than the measured one, by 0.55 eV on average."}, "notes": ["The change that spin–orbit coupling makes to the gap is from HSE06 made self-consistent with it.", "Coordinates of k are in the reciprocal axes of the conventional cell."], "values": {"band_gap_eV": 3.03, "gap_type": "indirect", "valence_top_at": "zone-boundary point k = (0.5, 0, 0.5)", "conduction_bottom_at": "Γ", "least_direct_gap_eV": 3.76, "least_direct_gap_at": "Γ", "band_gap_with_spin_orbit_eV": 3.03, "least_direct_gap_with_spin_orbit_eV": 3.76}, "structure": {"cell": {"a": 3.983, "b": 6.717, "c": 6.723, "alpha": 67.55, "beta": 89.4, "gamma": 89.16}, "sites": [["La", "1a", 0, 0, 0], ["La", "1a", 0.4742, 1.0133, 0.4867], ["Sb", "1a", 0.6052, 0.5113, 0.0376], ["Sb", "1a", 0.9685, 0.5197, 0.5273], ["O", "1a", 0.4677, 0.536, 0.5284], ["O", "1a", 0.4955, 0.077, 0.125], ["O", "1a", 0.5267, 0.8167, 0.8637], ["O", "1a", 0.9572, 0.4474, 0.8488], ["O", "1a", 0.9695, 0.5961, 0.2044], ["O", "1a", 0.9776, 0.8335, 0.4511], ["O", "1a", 0.978, 0.2077, 0.5879]], "relaxed_in": "r²SCAN", "starting_structure": "a calculated one from the Alexandria database"}, "ground_state": {"method": "r²SCAN", "program": "dft", "energy_above_hull_meV_per_atom": 76, "band_gap_eV": 2.32, "band_gap_with_spin_orbit_eV": 2.32, "magnetic_order": "none"}, "run_times": {"this_property": ["HSE06 single point with band energies, 2 runs (11 atoms): 10 s (30 k-points, bands at 1 k-point) and 19 s (54 k-points, bands at 4 k-points) on 16 vCPUs (AMD EPYC).", "HSE06+SOC single point with band energies (11 atoms, 30 k-points, bands at 1 k-point): 66 s on 16 vCPUs (AMD EPYC).", "Together these used 25 vCPU-minutes."]}}